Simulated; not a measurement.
{"formula": "LaPtAuGa2", "space_group": "P4/nmm", "property": "orbital make-up of the electronic states", "method": {"name": "r²SCAN, with Löwdin's projections of the states", "program": "our DFT code", "known_error": "In our tests on 61 crystals, our DFT code and VASP agreed within 0.05 eV on a centre and 1 point on a share nine times in ten, but another choice of orbitals often changes a share by 10 to 60% of itself, and typically moves a centre by 0.1 eV, or by 0.3 for an early metal's d and 0.7 for a metal's p."}, "notes": ["Our DFT code projects the states on free atoms' orbitals, made orthogonal by Löwdin's method, and our own script averages over energy, so counts and shares are approximate.", "A shell's centre is the mean energy of the middle 80% of its filled states, over all its element's atoms, and its marks are the means around their 10% and 90% points. Its count includes its share of the bonds, so a formally empty shell has one too.", "Energies are from the Fermi level, and states are counted down to −12 eV, or −17 for La 5d, Ga 4s and Ga 4p. A shell may have gaps between its marks, so its centre is a mean and needn't be a level. Weight in a distant band can pull a mark far out, and the centre too.", "Densities of states are of both spins, and are converged to about 5%, except beside narrow peaks and in dips. Those at the Fermi level are averaged over about 0.1 eV, so beside a steep edge they take in its tail.", "The rest of the states lies in shells that aren't named, such as most elements' outer s, or in no orbital, as between the atoms. Most metals' empty p shells aren't projected on, so their neighbours' counts and shares take in part of that weight.", "The d shell of La is wide enough to take in part of the neighbours' states, so its weight in the filled states and at the Fermi level can be too high.", "The f shell of La is empty in the free atom, so its count is mixed in from other states, and its weight in the filled states and at the Fermi level depends much on the projection.", "These states are calculated without spin–orbit coupling, which would split Au 5d and Pt 5d."], "values": {"filled_shells": {"La 5d": {"electrons_per_atom": 2.0, "centre_eV": -2.7, "lower_mark_eV": -7.2, "upper_mark_eV": -0.3}, "La 4f": {"electrons_per_atom": 0.2, "centre_eV": -2.05, "lower_mark_eV": -5.5, "upper_mark_eV": -0.2}, "Pt 5d": {"electrons_per_atom": 9.0, "centre_eV": -3.54, "lower_mark_eV": -5.3, "upper_mark_eV": -2.0}, "Au 5d": {"electrons_per_atom": 9.5, "centre_eV": -5.35, "lower_mark_eV": -6.4, "upper_mark_eV": -4.1}, "Ga 4s": {"electrons_per_atom": 1.2, "centre_eV": -6.73, "lower_mark_eV": -9.1, "upper_mark_eV": -1.8}, "Ga 4p": {"electrons_per_atom": 2.2, "centre_eV": -3.22, "lower_mark_eV": -6.8, "upper_mark_eV": -0.4}}, "states_at_the_fermi_level_per_eV_per_atom": 0.49, "mean_states_per_eV_per_atom_in_ranges_from_the_fermi_level": {"−1.5 to 0 eV": 0.49, "−0.3 to 0 eV": 0.54, "0 to 0.3 eV": 0.51, "0 to 1.5 eV": 0.45}, "shares_at_the_fermi_level_percent": {"Ga 4p": 34, "La 5d": 31, "Pt 5d": 17, "Au 5d": 3, "Ga 4s": 3, "La 4f": 3, "the rest": 8}, "states_at_the_fermi_level_per_eV_per_atom_of_its_element": {"La 5d": 0.77, "La 4f": 0.076, "Pt 5d": 0.42, "Au 5d": 0.085, "Ga 4s": 0.039, "Ga 4p": 0.42}}, "structure": {"origin_choice": 2, "cell": {"a": 4.402, "c": 10.414}, "sites": [["La", "2c", 0.25, 0.25, 0.2468], ["Pt", "2a", 0.75, 0.25, 0], ["Au", "2c", 0.25, 0.25, 0.6354], ["Ga", "2b", 0.75, 0.25, 0.5], ["Ga", "2c", 0.25, 0.25, 0.8804]], "relaxed_in": "r²SCAN", "starting_structure": "a calculated one from the Open Quantum Materials Database"}, "ground_state": {"method": "r²SCAN", "program": "our DFT code", "energy_above_hull_meV_per_atom": 39, "magnetic_order": "none"}, "notes_on_the_results": {"notes": ["Within 1.5 eV of the Fermi level the density of states, per eV and atom and averaged over about 0.1 eV, is highest (0.61) at +0.35 eV. Within 1.5 eV of the Fermi level it is lowest (0.37) at +0.85 eV.", "The remaining notes are on the crystal's structure and ground state.", "The crystal lies 39 meV per atom above another structure of this formula, one from OQMD in space group P4/nmm too but with its atoms arranged differently."]}, "run_times": {"this_property": ["Our DFT code, r²SCAN single point with density of states (10 atoms, 256 k-points, 1,575-point k-mesh for the density of states): 15 s on 16 vCPUs (AMD EPYC)."]}}